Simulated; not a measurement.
{"step": "CH3N* → CH3* + N*", "face": "γ-TiAl(110)", "about": "Part of a network of reactions for the thermal atomic layer deposition of TiAl on itself. The slab was cut from the crystal at rev-vdW-DF2's lattice (a = 2.808, c = 4.064 Å), and is 8.4 Å thick, with its lowest 57% of atoms held and Al outermost. Its indices are those of the usual four-atom cell, whose a is √2 times that one. In rev-vdW-DF2 it had the lowest surface energy, by only 1 to 3%, of 8 endings of 5 low-index faces that aren't polar, each in its smallest cell, at chemical potentials midway between those of the film's equilibria with its two neighbouring solids. In rev-vdW-DF2's tests of this slab with Cl, CO and an adatom, a finer k-mesh than the energies' moved an energy of adsorption by up to 0.02 eV (1.3%), a wider cell (where the site was the same) by 0.02 eV (1.4%), and more held layers by 0.09 eV (6.0%), where the percentages are of those energies' mean size. The film is taken to be this form of the crystal, though it may grow in another, or be amorphous. The clean slab has no moment in rev-vdW-DF2, but r²SCAN+rVV10 has a magnetic state that is 5 meV an atom lower, which isn't used.", "method": "Plane-wave PAW DFT in our DFT code. rev-vdW-DF2 made the structures and vibrations, from starts that learned potentials proposed, and r²SCAN+rVV10, optB88-vdW and RPBE are single points on those structures. optB88-vdW is close kin to rev-vdW-DF2, so their agreement shows little, and RPBE has no dispersion, so it binds large fragments too weakly. A star marks what is adsorbed. Each fragment is alone in its cell on a clean face, where a film that grows is crowded and rough. Energies are electronic, with no zero-point energy unless they say so. The slab is Al48Ti36, with its lowest 48 atoms held, in a cell of 1.37 nm² by 25 Å, with a dipole correction. Its k-mesh is 2×2 shifted for structures and 3×3 for energies, which are extrapolated from a Gaussian smearing of 0.2 eV. Each energy had a search for lower electronic states. rev-vdW-DF2's also tested for a magnet, and the other methods have spin only where it found one. Wavenumbers are with the slab held still, so by the reduced mass the stretch of a bond to one of its atoms is too low, by up to about half where that atom is much the lighter. Reactants and products are each at their lowest found, and apart, from runs that aren't among those timed here. Atoms count as bonded within 1.22 times the sum of their covalent radii plus 0.1 Å, and hollows of different stacking aren't told apart.", "search": "The learned potential PET-MAD began 18 scans and 40 guesses with the bonds half made, and refined the lowest, which it also tried at 24 other places. Another learned potential climbed from 32 copies of the lowest tops. DFT tried 1 of the lowest paths, and a lower one may exist. Moves between sites and conformers are taken to be faster than the step. One calculator jumped between all these structures, which is the likely cause of any warning on its trajectory's energy.", "known_errors": ["Against 15 barriers of small molecules on Ru, Rh, Ir and NiAl, derived from measurements (three are those of functionals that match molecular beams, one of them RPBE), the mean absolute error was 0.41 eV (46% of the mean size) in rev-vdW-DF2, 0.50 (55%) in r²SCAN+rVV10, 0.35 (39%) in optB88-vdW and 0.16 (18%) in RPBE. On average rev-vdW-DF2 put the 7 from the gas 0.56 eV (77%) too low, the 5 splittings on the surface 0.29 eV (31%) too low and the 3 recombinations 0.28 eV (22%) too high. In rev-vdW-DF2, 29 differences between them of over 0.2 eV (0.87 on average) were 58% off, and 86% had the right sign. So rev-vdW-DF2 missed our pass mark (0.2 eV and 25%, with differences under 50% off and 85% right in sign). RPBE met it. Trends between faces are barely tested. No measured case had a halogen, a precursor or a large ligand, or was on Mo or a silicide.", "A random 162 steps were searched again on PET-MAD alone, about three times as hard and from another seed. In rev-vdW-DF2 its top was over 0.1 eV lower (about 14% of a typical barrier) in 24, and that much higher in 11. Only 10 of the lower ones were converged saddles that lead to the products, and those were at most 0.5 eV lower.", "As a test of the program alone, VASP made r²SCAN+rVV10 single points on the same structures for 1099 steps of smaller fragments without spin. Its barriers differed from our DFT code's by a mean 0.004 eV (0.6% of their mean size), and by at most 0.03."], "outcome": "The top is a saddle that was converged on DFT's forces, with a negative curvature along its mode. DFT relaxations from its two sides gave the structures before and after it. Those could stop at 0.05 eV/Å, so either may be a shelf and no true minimum.", "top_above_the_reactants_eV": {"rev-vdW-DF2": 1.09, "r²SCAN+rVV10": 1.17, "optB88-vdW": 1.04, "RPBE": 1.06, "range": "0.13 eV, 12% of their mean size (0.13 eV without RPBE)"}, "reaction_energy_eV": {"rev-vdW-DF2": -0.57, "r²SCAN+rVV10": -0.62, "optB88-vdW": -0.69, "RPBE": -0.73, "range": "0.16 eV, 25% of their mean size (0.12 eV without RPBE)", "signs": "agree"}, "rates": {"about": "By transition-state theory, at kT/h over the highest in free energy of the top and the two sides, with no tunnelling, diffusion or count of equivalent paths. Where two fragments meet, a constant is per site, and is to be multiplied by both coverages. The adsorbate's atoms vibrate harmonically on a rigid slab, with imaginary modes and those under 50 cm⁻¹ raised to that, which understates the entropy of what is loosely bound.", "°C": [200, 300, 400], "forward": {"rev-vdW-DF2_zero_point_change_to_the_top_eV": -0.09, "rev-vdW-DF2_prefactor_over_the_top_at_300_°C_per_s": "5.4e+12", "log10_rate_constant_per_s": {"rev-vdW-DF2": [2.0, 3.9, 5.3], "r²SCAN+rVV10": [1.1, 3.2, 4.7], "optB88-vdW": [2.5, 4.3, 5.7], "RPBE": [2.3, 4.2, 5.5], "range": [1.4, 1.1, 1.0], "range_without_RPBE": [1.4, 1.1, 1.0]}}, "backward": {"rev-vdW-DF2_zero_point_change_to_the_top_eV": -0.01, "rev-vdW-DF2_prefactor_over_the_top_at_300_°C_per_s": "1.5e+12", "log10_rate_constant_per_s": {"rev-vdW-DF2": [-5.4, -2.3, -0.2], "r²SCAN+rVV10": [-6.8, -3.5, -1.1], "optB88-vdW": [-6.2, -3.0, -0.7], "RPBE": [-6.7, -3.4, -1.1], "range": [1.4, 1.2, 0.9], "range_without_RPBE": [1.4, 1.2, 0.9]}}}, "in_rev-vdW-DF2": {"apart": {"CH3N*": "N to 2 Al and 2 Ti", "CH3*": "C to 1 Al", "N*": "N to 2 Al and 2 Ti"}, "along_the_path": {"before": {"eV_against_the_top_on_the_structures_mesh": -1.08, "parting_C1–N5_Å": 1.49, "bonded": "N to 2 Al and 2 Ti"}, "top": {"eV_against_the_top_on_the_structures_mesh": 0.0, "parting_C1–N5_Å": 2.01, "bonded": "C to 1 Al; N to 2 Al and 2 Ti"}, "after": {"eV_against_the_top_on_the_structures_mesh": -2.02, "parting_C1–N5_Å": 3.22, "bonded": "C to 1 Al; N to 2 Al and 2 Ti"}}, "at_the_top": {"bonds_to_the_slab_Å": {"C1–Al(s)": [2.38], "N5–Al(s)": [1.97, 1.98], "N5–Ti(s)": [2.03, 2.03]}, "own_bonds_Å": {"C1–H2": 1.11, "C1–H3": 1.09, "C1–H4": 1.09}, "bader_charge_e": -1.92, "bader_charges_e": {"C1": -0.2, "H2": 0.01, "H3": 0.03, "H4": 0.03, "N5": -1.8}, "work_function_eV": {"clean": 4.29, "with_it": 4.11}, "d_band_centre_of_the_bonded_atoms_when_clean_eV": 1.13, "largest_move_of_a_slab_atom_Å": 0.16, "wavenumbers_cm-1": "638i 102 133 208 287 441 520 640 762 1069 1362 1383 2891 3036 3114", "structure_Å": "C1 0.00 0.00 2.04; H2 1.02 -0.02 2.46; H3 -0.51 0.93 2.30; H4 -0.54 -0.91 2.30; N5 -0.53 0.00 0.10; Al(s) 1.44 -0.01 0.15; Ti(s) -0.51 1.45 -1.32; Ti(s) -0.51 -1.45 -1.32; Al(s) -2.50 0.00 0.08"}}, "notes_on_the_results": {"doubts": ["The minimum just after the top lies 0.35 eV below the products apart, so the way back from there is that much higher."]}, "run_times": ["a search for a fragment's poses with the learned potential PET-MAD (89 atoms): 180 s on 16 vCPUs (AMD EPYC).", "a search for a step's saddles with the learned potential PET-MAD (89 atoms): 1,043 s on 16 vCPUs (AMD EPYC).", "rev-vdW-DF2 search for a saddle and its ends in our DFT code, with the learned potential PET-MAD choosing the steps (89 atoms): 705 s on 16 vCPUs (Intel Xeon).", "rev-vdW-DF2 relaxation of a slab in our DFT code (84 atoms): 24 s on 16 vCPUs (AMD EPYC).", "rev-vdW-DF2 single point on a slab in our DFT code, with a search for lower electronic states, 3 runs (84 to 89 atoms): 22 to 2,116 s each on 16 vCPUs (AMD EPYC, Intel Xeon).", "r²SCAN+rVV10 single point on a slab in our DFT code, with a search for lower electronic states, 2 runs (84 to 89 atoms): 85 to 408 s each on 16 vCPUs (AMD EPYC, Intel Xeon).", "optB88-vdW single point on a slab in our DFT code, with a search for lower electronic states, 2 runs (84 to 89 atoms): 35 to 42 s each on 16 vCPUs (AMD EPYC).", "RPBE single point on a slab in our DFT code, with a search for lower electronic states, 2 runs (84 to 89 atoms): 26 to 30 s each on 16 vCPUs (AMD EPYC).", "searches for saddles and their ends with a learned potential, and not DFT (89 atoms): 32 s on one shared H100.", "rev-vdW-DF2 force constants of an adsorbate by finite differences in our DFT code (89 atoms): 421 s on 16 vCPUs (AMD EPYC)."]}